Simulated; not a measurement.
{"formula": "Cs3In2Sb3", "space_group": "Cmcm", "property": "Bader charges", "method": {"name": "r²SCAN+rVV10, with Bader's analysis of the density", "program": "our DFT code", "known_error": "In our tests on over 100 crystals, our DFT code's and VASP's mean charges of an element differed by 0.01 e in the median, and by about 0.3 e at most, in perchlorates, where our DFT code's match a calculation with all the electrons."}, "notes": ["Sites are numbered by element in the order of the structure's list, and are given only where an element's atoms differ by 0.05 e or more.", "A Bader charge is not an oxidation state: in a salt it's usually smaller, and in an alloy it also counts how the atoms share the space.", "Our own script averages the atoms' charges, and gives any maximum of the density on a bond between two like atoms of a non-metal or metalloid to those atoms.", "The values leave out spin–orbit coupling."], "caution": "The crystal's structure or ground state is in some doubt; see the notes after the results.", "structure": {"cell": {"a": 4.875, "b": 15.256, "c": 16.87}, "sites": [["Cs", "4c", 0, 0.1299, 0.25], ["Cs", "8f", 0, 0.442, 0.1101], ["In", "8f", 0, 0.2603, 0.5945], ["Sb", "4c", 0, 0.824, 0.25], ["Sb", "8f", 0, 0.1444, 0.0427]], "relaxed_in": "r²SCAN+rVV10", "starting_structure": "a calculated one from the Alexandria database"}, "values": {"mean_charges_e": {"Cs": 0.69, "In": 0.36, "Sb": -0.93}, "charges_of_unlike_sites_e": {"Sb1": -1.04, "Sb2": -0.87}, "mean_basin_volumes_Å3": {"Cs": 39.8, "In": 27.9, "Sb": 45.9}}, "ground_state": {"method": "r²SCAN+rVV10", "program": "our DFT code", "energy_above_hull_meV_per_atom": 27, "magnetic_order": "none"}, "notes_on_the_results": {"notes": ["The remaining notes are on the crystal's structure and ground state.", "In r²SCAN+rVV10, a gap as narrow as this crystal's is often half the real one, or less."]}, "run_times": {"this_property": ["Our DFT code, r²SCAN+rVV10 single point with Bader charges (16 atoms, 80 k-points): 11 s on 16 vCPUs (AMD EPYC)."]}}